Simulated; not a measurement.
{"formula": "CaV0.625Sn0.375O3", "space_group": "Pnma", "property": "random alloy", "of": {"alloy": "CaV1-xSnxO3", "x": 0.375}, "method": {"name": "r²SCAN+U (U = 1 eV on V) on a special quasirandom cell of 80 atoms, at 0 K and without the entropy of mixing; the gap is HSE06's without spin–orbit coupling, from that cell's highest filled level to its lowest empty one", "program": "The DFT code, and icet 4.0 for the arrangement", "known_error": "In our tests on seven magnetic oxides of Ti or V, HSE06's gap was 0.9 to 2.2 eV wider than the measured one."}, "notes": ["The gap is that of one small arrangement, whose outermost levels may lie on a few atoms, so it can differ in a larger cell.", "HSE06 can hold up the moments of an open d shell, and open a false gap in a compound that is really a metal, or make a real gap far too wide.", "r²SCAN+U can choose the wrong magnetic order for an end member, or give one to a crystal that really has none.", "The distances are means over each shared site's 6 nearest atoms."], "caution": "Some of these results are doubtful; see the notes after them.", "values": {"band_gap_eV": 2.33, "mixing_energy_meV_per_atom": 22.1, "interaction_parameter_eV_per_shared_site": 0.471, "formation_energy_eV_per_atom": -2.788, "net_spin_moment_μB_per_atom": null, "mean_sizes_of_spin_moments_in_atomic_spheres_μB": {"V": 0.78}, "density_g_per_cm3": 4.79, "volume_Å3_per_atom": 11.41, "volume_above_vegards_law_percent": 0.5, "mean_nearest_neighbour_distances_Å": {"V–O": 1.95, "Sn–O": 2.04}}, "structure": {"cell": {"a": 5.471, "b": 7.734, "c": 5.393}, "sites": [["Ca", "4c", 0.0442, 0.25, 0.4911], [{"V": 0.625, "Sn": 0.375}, "4a", 0, 0, 0], ["O", "4c", 0.4739, 0.25, 0.5846], ["O", "8d", 0.2124, 0.5438, 0.6992]], "relaxed_in": "r²SCAN+U", "starting_structure": "one between the relaxed CaVO3 and CaSnO3, both begun in the structure of CaVO3, which is a calculated one from the Materials Project"}, "ground_state": {"method": "r²SCAN+U", "program": "dft", "energy_above_hull_meV_per_atom": 24}, "notes_on_the_results": {"notes": ["The cell's spins were started in the antiferromagnetic order that was found for CaVO3, with its ions' orbitals filled as in the end members. No other start was tried, so a lower state may exist, and a real alloy's spins may be disordered. The mixing energy is taken from each end member's own lowest state, which for CaSnO3 has no moments.", "The cell's net moment of 0.03 μB per atom doesn't count as a value, since it depends on how this one arrangement shares the atoms between the two directions of spin.", "A U can give moments to a compound with one d electron that really has none, as it does the metal SrVO₃, and VO₂, whose ions really pair. An end member here has similarly small moments, so the alloy's values may share that doubt.", "The structure is the supercell's average, in CaVO3's symmetry, and the atoms lie up to 0.16 Å from its sites. A learned potential took the relaxation's first steps, and DFT finished it.", "The formation energy is relative to fcc Ca, grey Sn, V's fitted energy and O₂'s fitted energy."]}, "run_times": {"this_property": ["r²SCAN+U single point, 5 runs (20 atoms): from 13 s (150 k-points, light settings) to 21 s (36 k-points, spin-polarised) on 4 vCPUs (AMD EPYC), summing to 77 s.", "r²SCAN+U single point, 22 runs (spin-polarised): from 10 s (20 atoms, 192 k-points, light settings) to 60 s (40 atoms, 96 k-points, light settings) on 16 vCPUs, summing to 9.4 min.", "r²SCAN+U search for the lowest filling of the orbitals, 2 runs (20 atoms, 18 k-points, spin-polarised, light settings): 15 s to 5.1 min each on 4 vCPUs (AMD EPYC).", "r²SCAN+U relaxation, 2 runs (20 atoms, spin-polarised): 18 s (96 k-points, 10 steps) and 42 s (200 k-points, 8 steps) on 16 vCPUs (AMD EPYC).", "r²SCAN+U single point with band energies, 3 runs (20 atoms, 200 k-points, spin-polarised): from 16 s (bands at 10 k-points) to 32 s (bands at 181 k-points) on 16 vCPUs (AMD EPYC), summing to 73 s.", "The learned potential PET-MAD, first guess at the structure, which DFT may not use (20 atoms): 13 s on 4 vCPUs (AMD EPYC).", "r²SCAN single point, 3 runs (20 atoms): from 16 s (75 k-points, spin-polarised) to 23 s (150 k-points) on 4 vCPUs (AMD EPYC), summing to 56 s.", "r²SCAN relaxation, 3 runs (20 atoms): from 10 s (24 k-points, 2 steps) to 17 s (36 k-points, 6 steps) on 4 vCPUs (AMD EPYC), summing to 41 s.", "r²SCAN single point with band energies (20 atoms, 150 k-points, bands at 71 k-points): 15 s on 16 vCPUs (AMD EPYC).", "r²SCAN single point with band energies (20 atoms, 150 k-points, bands at 8 k-points): 23 s on 4 vCPUs (AMD EPYC).", "The learned potential PET-OMat, relaxations of the shaken end members, with the choice of their supercell (80 atoms): 25 s on 4 vCPUs (Intel Xeon).", "icet and the learned potential PET-OMat, search for a special quasirandom structure, and its relaxation to start DFT from (80 atoms): 53 s on 4 vCPUs (AMD EPYC).", "r²SCAN+U relaxation, unconverged (80 atoms, 3×3×3 k-mesh, spin-polarised, 6 steps): 61 min on 16 vCPUs (AMD EPYC).", "r²SCAN+U relaxation (80 atoms, 3×3×3 k-mesh, spin-polarised, 3 steps): 29 min on 16 vCPUs (AMD EPYC).", "r²SCAN+U single point (80 atoms, 48 k-points, spin-polarised): 32 min on 16 vCPUs (AMD EPYC).", "r²SCAN+U single point with band energies, 2 runs (80 atoms, 48 k-points, spin-polarised): 43 min (bands at 59 k-points) and 58 min (bands at 121 k-points) on 16 vCPUs (AMD EPYC).", "HSE06 single point with band energies (80 atoms, 8 k-points, bands at 3 k-points, spin-polarised): 9.7 min on 32 vCPUs (AMD EPYC).", "Together these used 69 vCPU-hours.", "Its runs, timed or not, include those on its pure end members."]}}